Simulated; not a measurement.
{"formula": "SrCaPd2Sn4", "space_group": "Amm2", "property": "electric field gradients and quadrupole couplings", "method": {"name": "r²SCAN", "program": "our DFT code", "known_error": "In our tests on 74 crystals, 83 quadrupole couplings of various elements lay typically 10% from the measured ones, and within 25% four times in five, though small ones can be far off."}, "notes": ["The gradients are for atoms at rest. Vzz is the tensor's principal value of largest size. A coupling is the size of eQVzz/h, for the isotope's tabulated quadrupole moment Q (Stone, IAEA, INDC(NDS)-0833, 2021). A site's number counts its element's sites in the structure's order.", "Spin–orbit coupling is left out, which can move the gradients at and beside Sn. In our tests it moved some heavy elements' by next to nothing, and Bi's in Bi₂Se₃ by over half."], "caution": "Some of these results are doubtful; see the notes after them.", "structure": {"cell": {"a": 7.526, "b": 4.461, "c": 11.567}, "sites": [["Sr", "2a", 0, 0, 0], ["Ca", "2b", 0.5, 0, 0.1305], ["Pd", "2a", 0, 0, 0.2721], ["Pd", "2b", 0.5, 0, 0.8593], ["Sn", "4c", 0.2052, 0, 0.7108], ["Sn", "4c", 0.3002, 0, 0.4163]], "relaxed_in": "r²SCAN", "starting_structure": "a calculated one from the Open Quantum Materials Database"}, "values": {"sites": {"Sr": {"Vzz_1e21_V_per_m2": -3.27, "asymmetry": 0.9, "isotope": "87Sr", "quadrupole_coupling_size_MHz": 24.1, "highest_NQR_line_MHz": 3.74}, "Ca": {"Vzz_1e21_V_per_m2": -1.29, "asymmetry": 0.66, "Vzz_axis": "along c (towards a neighbouring Pd)", "isotope": "43Ca", "quadrupole_coupling_size_MHz": 1.27, "highest_NQR_line_MHz": 0.26}, "Pd1": {"Vzz_1e21_V_per_m2": -2.85, "asymmetry": 0.0, "isotope": "105Pd", "quadrupole_coupling_size_MHz": 45.5, "highest_NQR_line_MHz": 13.6}, "Pd2": {"Vzz_1e21_V_per_m2": -2.42, "asymmetry": 0.22, "isotope": "105Pd", "quadrupole_coupling_size_MHz": 38.7, "highest_NQR_line_MHz": 11.5}, "Sn1": {"Vzz_1e21_V_per_m2": 11.5, "asymmetry": 0.6}, "Sn2": {"Vzz_1e21_V_per_m2": 14.3, "asymmetry": 0.3}}}, "ground_state": {"method": "r²SCAN", "program": "our DFT code", "energy_above_hull_meV_per_atom": 12, "magnetic_order": "none"}, "notes_on_the_results": {"notes": ["The gradient at Pd1 and Pd2 is what is left of large parts that cancel. In our repeats of gradients over 0.3 × 10²¹ V/m² that passed our other checks, our DFT code's and VASP's sizes differed by over a quarter at 3 of 36 sites of Pd and 12 of 55 of Pt.", "At Sr, Pd1, Pd2, Sn1 and Sn2, a coarser mesh of k-points may change the gradient by up to a quarter, or by 0.04 × 10²¹ V/m² where it is small.", "Where the asymmetry is near 1, Vzz's sign and axis say little."]}, "run_times": {"this_property": ["Our DFT code, r²SCAN single point with electric field gradients, 2 runs (8 atoms): 20 s (960 k-points) and 35 s (2,160 k-points) on 16 vCPUs (AMD EPYC)."]}}